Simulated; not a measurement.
{"subject": "A step of wet etching: the Si–Si bond of Si(OH)₃–Si(SiH₃)₃, attacked in water by F⁻, with 3 further water molecules", "context": "The cluster is a free molecule that stands for one site of silicon, with no lattice to hold it. The etchant is met in ammonium fluoride and buffered HF. Clusters and etchants are crossed systematically, so this needn't be a workable etch, and one step's rate isn't a film's etch rate.", "cluster_smiles": "O[Si:1](O)(O)[Si:2]([SiH3])([SiH3])[SiH3]", "etchant_smiles": "[F-:3]", "numbered_atoms": "1 is the centre, 2 leaves it, and 3 or an atom like it attacks. Protons on N, O, S and halogens are free to move, so the names are of the starting forms.", "total_charge": -1, "method": {"search": "A learned potential (OrbMol-v2), with a correction for the solvent that we fitted to DFT, searched at random for the complexes, intermediates and saddles, with protons passing directly or by way of the other molecules. It kept only paths on which the named etchant breaks the named bond, though a water may bind the centre too, and which leave the cluster's other bonds whole. So an attack by another of the molecules, on another bond or on a capping group may be faster. Most of that search ran on a quicker network that we taught to copy the potential, which then refined the lowest. All structures are closed shells, so no path by way of radicals, or of the solid's own electrons and holes, was searched.", "structures_and_vibrations": "B3LYP-D4 in PySCF, in a C-PCM continuum of water with SMD's radii (but at least 2 Å for metals), then converged the lowest candidates, followed each saddle downhill to both its ends by relaxations in short steps, and gave the vibrations, by differences of its forces. Its basis is def2-SVP on H to F, and def2-TZVP on heavier atoms without the main groups' f functions, with diffuse functions on N, chalcogens and halogens. Every structure, vibration and energy here is from DFT or beyond. ", "energies": "Final energies are single points by PySCF, in the def2-TZVPD basis with density fitting, in SMD's continuum of water at 25 °C, with SMD18's radii for Br and I and at least 2 Å for each metal. Elements past Kr have def2's scalar-relativistic core potentials, and there is no other relativity, no spin–orbit coupling and no counterpoise correction. The second continuum is C-PCM, with 1.2 times the van der Waals radii (1.32 Å for H, and at least 2.4 Å for metals) and no surface tensions. The values in a vacuum are on the same structures. There most ions with two or more negative charges don't bind their last electrons, which only the basis holds in. CCSD(T) is a composite estimate of its basis limit in a vacuum, with ωB97M-V's solvation energy added: Hartree–Fock in quadruple zeta, MP2's correlation extrapolated from triple and quadruple zeta (both by PySCF), and Psi4's DLPNO-CCSD(T) less its local MP2 in triple zeta, with its normal cut-offs, but for a tight one on pairs and looser ones on triples. The bases are jun-cc-pV(n+d)Z for H, B to F and Al to Cl, cc-pwCVnZ for the d block, and aug-cc-pwCVnZ less its highest diffuse shell for the heavier p block, with core potentials from Cu on. The d block's outer cores and the heavier p block's d shells are correlated, and other cores are frozen. On 14 small reactions of ours, the local approximation was 0.014 eV (0.6% of their mean size) from canonical CCSD(T) on average, and at most 0.04 eV (3%), and bound every complex a little too weakly.", "charges_and_bond_orders": "Charges, Wiberg's bond orders (both in intrinsic atomic orbitals) and frontier levels are ωB97M-V's in SMD. Atoms are numbered by their lines in that point's own structure, and angles are in degrees.", "free_energies": "A free energy adds to each method's energy the zero-point and thermal terms of a rigid rotor and harmonic oscillator, with Grimme's free-rotor entropy for soft modes, at 1 mol/L. Each state is the lowest arrangement that was found for it, with no symmetry number or entropy of conformers, so values are for one bond. Changes of conformer and of hydrogen bonds, the moves of protons away from an intermediate's centre or within the reactants' and products' complexes, and a metal's uptake of water are all taken to be fast.", "barriers_and_rates": "The barrier is the largest rise in free energy along the path, from the separate reactants, their complex, or any intermediate that is reached before that rise's top. B3LYP-D4, with estimated thermal terms, judges which minima off the path are so reached. But where such a minimum seemed deep enough to raise the barrier, and its way in lay within about 30 kJ/mol of that top, ωB97M-V at 25 °C settles it for all methods. Every method's barrier is along the path that is lowest by ωB97M-V, which needn't be its own lowest. Rates are Eyring's, with no tunnelling or recrossing. The continuum is that of pure water at 25 °C at every temperature, which is a rough stand-in for a hot or concentrated bath, and its own entropy is counted in the energy. Bringing molecules together costs a gas's entropy here, so a barrier from the separate reactants probably grows too fast with temperature, by roughly 15 kJ/mol in 100 K, and these rates give no reliable activation energy."}, "known_errors": "These calculations missed their check against measurements, in every method. On 31 measured rates of molecules in water, ωB97M-V's barriers are 13 kJ/mol (17%) off on average, which is over a hundredfold in rate. It orders 49 of 53 clearly different pairs of molecules' rates rightly, but its differences are about as far off as the measured ones are large. Against 19 etch rates of Si, Ge and their compounds, each taken as one site's barrier, it's 27 kJ/mol (30%) off, and orders only 16 of 21 clear pairs rightly, so it doesn't predict selectivities. Its 22 activation energies are 30 kJ/mol (51%) too low on average. No molecule tested an oxidation, fluoride's attack on Si, or any bond of Si or Ge but Si–O, and nothing tested HfO₂, ZrO₂, a low-k film or any III–V compound but AlN. For Si–Si and Si–H bonds, ωB97M-V's barriers are 4 kJ/mol (5%) off on average against five etch rates of silicon, in baths with no oxidant. In our own tests, three new searches in place of the one, with an earlier and less thorough way of following them up, moved 102 barriers by 4 kJ/mol (6%) on average, 13 of them by over 10, and by at most 26. Converging and vibrating the structures again in a triple-zeta basis on every atom moved 21 smaller cases' barriers by 1.2 kJ/mol (1.4%) on average, and by at most 4. The forces leave out the grid's response. Adding it, on a finer grid, moved 34 structures' free energies by 0.3 kJ/mol on average (0.4% of a typical barrier), and by at most 3.", "separate_reactants": {"about": "The zero of every level is the cluster alone at 1 mol/L, and the etchant together with its waters at 1 mol/L, each in the continuum.", "cluster": {"centre": "Si2", "centre's_charge": 1.59, "centre's_neighbours": [{"atoms": "Si2–Si5", "group": "Si(Si)(Si)(Si), which leaves", "length_ang": 2.333, "bond_order": 0.87, "charge": -0.3}, {"atoms": "Si2–O1", "group": "OH", "length_ang": 1.648, "bond_order": 0.77, "charge": -0.91, "hydrogen_bonds_accepted": 0, "angle_from_the_leaving_atom": 106}, {"atoms": "Si2–O3", "group": "OH", "length_ang": 1.649, "bond_order": 0.75, "charge": -0.91, "hydrogen_bonds_accepted": 0, "angle_from_the_leaving_atom": 113}, {"atoms": "Si2–O4", "group": "OH", "length_ang": 1.648, "bond_order": 0.74, "charge": -0.91, "hydrogen_bonds_accepted": 0, "angle_from_the_leaving_atom": 114}], "highest_filled_eV": -9.661, "lowest_empty_eV": 0.694, "imaginary_modes_counted_as_real_per_cm": ["22i"]}, "etchant_with_its_waters": {"molecules": "F⁻ + 3 H₂O", "highest_filled_eV": -11.043, "imaginary_modes_counted_as_real_per_cm": ["44i"]}}, "mechanism": "associative: the centre takes a new group, and the bond breaks afterwards", "lowest_path_found": [{"point": "the reactants' complex", "molecules": "Si₅H₁₂O₃ + F⁻ + 3 H₂O", "free_energy_at_25_C_kJ_per_mol": {"ωB97M-V": 14.8, "PBE0-D3(BJ)": 9.6, "r²SCAN-D4": 4.8, "LC-ωPBE-D3(BJ)": 18.7, "ωB97M-V in C-PCM": 5.7}, "energy_without_thermal_terms_by_ωB97M-V_kJ_per_mol": -61.3, "centre": "Si2", "centre's_charge": 1.56, "centre's_neighbours": [{"atoms": "Si2–Si5", "group": "Si(Si)(Si)(Si), which leaves", "length_ang": 2.334, "bond_order": 0.89, "charge": -0.27}, {"atoms": "Si2–O1", "group": "OH", "length_ang": 1.646, "bond_order": 0.77, "charge": -0.95, "hydrogen_bonds_accepted": 0, "angle_from_the_leaving_atom": 108}, {"atoms": "Si2–O3", "group": "OH", "length_ang": 1.646, "bond_order": 0.77, "charge": -0.95, "hydrogen_bonds_accepted": 0, "angle_from_the_leaving_atom": 108}, {"atoms": "Si2–O4", "group": "OH", "length_ang": 1.645, "bond_order": 0.77, "charge": -0.95, "hydrogen_bonds_accepted": 0, "angle_from_the_leaving_atom": 108}]}, {"point": "saddle 1", "what": "Between the two ends of its descents, Si2–F9 forms.", "unstable_mode_per_cm": "139i", "that_mode_mostly_changes": ["Si2–F9"], "free_energy_at_25_C_kJ_per_mol": {"ωB97M-V": 40.8, "PBE0-D3(BJ)": 47.3, "r²SCAN-D4": 38.6, "LC-ωPBE-D3(BJ)": 51.3, "ωB97M-V in C-PCM": 39.4}, "energy_without_thermal_terms_by_ωB97M-V_kJ_per_mol": -43.1, "centre": "Si2", "centre's_charge": 1.59, "centre's_neighbours": [{"atoms": "Si2–Si5", "group": "Si(Si)(Si)(Si), which leaves", "length_ang": 2.34, "bond_order": 0.83, "charge": -0.26}, {"atoms": "Si2–O1", "group": "OH", "length_ang": 1.675, "bond_order": 0.7, "charge": -0.89, "hydrogen_bonds_accepted": 1, "angle_from_the_leaving_atom": 116}, {"atoms": "Si2–O3", "group": "OH", "length_ang": 1.667, "bond_order": 0.73, "charge": -0.92, "hydrogen_bonds_accepted": 0, "angle_from_the_leaving_atom": 119}, {"atoms": "Si2–O4", "group": "OH", "length_ang": 1.683, "bond_order": 0.68, "charge": -0.96, "hydrogen_bonds_accepted": 0, "angle_from_the_leaving_atom": 104}, {"atoms": "Si2–F9", "group": "F", "length_ang": 2.188, "bond_order": 0.22, "charge": -0.7, "hydrogen_bonds_accepted": 1, "angle_from_the_leaving_atom": 77}], "other_imaginary_modes_counted_as_real_per_cm": ["11i"]}, {"point": "intermediate 1", "what": "an adduct", "molecules": "Si₅H₁₂O₃F⁻ + 3 H₂O", "free_energy_at_25_C_kJ_per_mol": {"ωB97M-V": 19.2, "PBE0-D3(BJ)": 26.9, "r²SCAN-D4": 21.0, "LC-ωPBE-D3(BJ)": 29.3, "ωB97M-V in C-PCM": 18.0}, "energy_without_thermal_terms_by_ωB97M-V_kJ_per_mol": -61.1, "centre": "Si2", "centre's_charge": 1.61, "centre's_neighbours": [{"atoms": "Si2–Si5", "group": "Si(Si)(Si)(Si), which leaves", "length_ang": 2.361, "bond_order": 0.81, "charge": -0.28}, {"atoms": "Si2–O1", "group": "OH", "length_ang": 1.697, "bond_order": 0.67, "charge": -0.88, "hydrogen_bonds_accepted": 1, "angle_from_the_leaving_atom": 120}, {"atoms": "Si2–O3", "group": "OH", "length_ang": 1.698, "bond_order": 0.68, "charge": -0.88, "hydrogen_bonds_accepted": 1, "angle_from_the_leaving_atom": 123}, {"atoms": "Si2–O4", "group": "OH", "length_ang": 1.752, "bond_order": 0.57, "charge": -0.9, "hydrogen_bonds_accepted": 1, "angle_from_the_leaving_atom": 91}, {"atoms": "Si2–F9", "group": "F", "length_ang": 1.781, "bond_order": 0.44, "charge": -0.67, "hydrogen_bonds_accepted": 0, "angle_from_the_leaving_atom": 87}]}, {"point": "saddle 2", "what": "Between the two ends of its descents, Si2–Si5 breaks.", "unstable_mode_per_cm": "17i", "that_mode_mostly_changes": ["Si2–Si5"], "free_energy_at_25_C_kJ_per_mol": {"ωB97M-V": 25.8, "PBE0-D3(BJ)": 30.0, "r²SCAN-D4": 23.7, "LC-ωPBE-D3(BJ)": 50.6, "ωB97M-V in C-PCM": 19.6}, "energy_without_thermal_terms_by_ωB97M-V_kJ_per_mol": -50.0, "centre": "Si2", "centre's_charge": 1.87, "centre's_neighbours": [{"atoms": "Si2–Si5", "group": "Si(Si)(Si)(Si), which leaves", "length_ang": 3.003, "bond_order": 0.31, "charge": -0.53}, {"atoms": "Si2–O1", "group": "OH", "length_ang": 1.646, "bond_order": 0.75, "charge": -0.9, "hydrogen_bonds_accepted": 0, "angle_from_the_leaving_atom": 86}, {"atoms": "Si2–O3", "group": "OH", "length_ang": 1.657, "bond_order": 0.72, "charge": -0.87, "hydrogen_bonds_accepted": 1, "angle_from_the_leaving_atom": 84}, {"atoms": "Si2–O4", "group": "OH", "length_ang": 1.656, "bond_order": 0.72, "charge": -0.88, "hydrogen_bonds_accepted": 1, "angle_from_the_leaving_atom": 85}, {"atoms": "Si2–F9", "group": "F", "length_ang": 1.653, "bond_order": 0.54, "charge": -0.6, "hydrogen_bonds_accepted": 1, "angle_from_the_leaving_atom": 179}]}, {"point": "intermediate 2", "what": "an intermediate with the bond broken and a new group on the centre", "molecules": "SiH₃O₃F + Si₄H₉⁻ + 3 H₂O", "free_energy_at_25_C_kJ_per_mol": {"ωB97M-V": -13.7, "PBE0-D3(BJ)": -7.8, "r²SCAN-D4": -17.8, "LC-ωPBE-D3(BJ)": 18.2, "ωB97M-V in C-PCM": -23.3}, "energy_without_thermal_terms_by_ωB97M-V_kJ_per_mol": -91.2, "centre": "Si2", "centre's_charge": 1.98, "centre's_neighbours": [{"atoms": "Si2–Si5", "group": "Si(Si)(Si)(Si), which leaves", "length_ang": 4.118, "bond_order": 0, "charge": -0.51}, {"atoms": "Si2–O1", "group": "OH", "length_ang": 1.633, "bond_order": 0.75, "charge": -0.91, "hydrogen_bonds_accepted": 1, "angle_from_the_leaving_atom": 47}, {"atoms": "Si2–O3", "group": "OH", "length_ang": 1.62, "bond_order": 0.78, "charge": -0.94, "hydrogen_bonds_accepted": 0, "angle_from_the_leaving_atom": 76}, {"atoms": "Si2–O4", "group": "OH", "length_ang": 1.621, "bond_order": 0.79, "charge": -0.94, "hydrogen_bonds_accepted": 0, "angle_from_the_leaving_atom": 155}, {"atoms": "Si2–F9", "group": "F", "length_ang": 1.611, "bond_order": 0.62, "charge": -0.59, "hydrogen_bonds_accepted": 0, "angle_from_the_leaving_atom": 93}], "imaginary_modes_counted_as_real_per_cm": ["34i"]}, {"point": "saddle 3", "what": "Between the two ends of its descents, H15 moves from O4 to Si5.", "unstable_mode_per_cm": "1550i", "that_mode_mostly_changes": ["O4–H15", "Si5–H15"], "free_energy_at_25_C_kJ_per_mol": {"ωB97M-V": 8.2, "PBE0-D3(BJ)": 5.0, "r²SCAN-D4": -10.2, "LC-ωPBE-D3(BJ)": 29.8, "ωB97M-V in C-PCM": 0.8}, "energy_without_thermal_terms_by_ωB97M-V_kJ_per_mol": -51.1, "centre": "Si2", "centre's_charge": 1.96, "centre's_neighbours": [{"atoms": "Si2–Si5", "group": "Si(Si)(Si)(Si), which leaves", "length_ang": 4.093, "bond_order": 0, "charge": -0.33}, {"atoms": "Si2–O1", "group": "OH", "length_ang": 1.642, "bond_order": 0.74, "charge": -0.92, "hydrogen_bonds_accepted": 0, "angle_from_the_leaving_atom": 149}, {"atoms": "Si2–O3", "group": "OH", "length_ang": 1.625, "bond_order": 0.77, "charge": -0.95, "hydrogen_bonds_accepted": 0, "angle_from_the_leaving_atom": 105}, {"atoms": "Si2–O4", "group": "OH", "length_ang": 1.598, "bond_order": 0.88, "charge": -1.0, "hydrogen_bonds_accepted": 1, "angle_from_the_leaving_atom": 42}, {"atoms": "Si2–F9", "group": "F", "length_ang": 1.632, "bond_order": 0.59, "charge": -0.6, "hydrogen_bonds_accepted": 0, "angle_from_the_leaving_atom": 74}], "other_changing_bonds": [{"atoms": "O4–H15", "length_ang": 1.295, "bond_order": 0.34}, {"atoms": "Si5–H15", "length_ang": 1.794, "bond_order": 0.57}], "other_imaginary_modes_counted_as_real_per_cm": ["17i"]}, {"point": "the products' complex", "molecules": "SiH₂O₃F⁻ + Si₄H₁₀ + 3 H₂O", "free_energy_at_25_C_kJ_per_mol": {"ωB97M-V": -68.7, "PBE0-D3(BJ)": -49.4, "r²SCAN-D4": -67.7, "LC-ωPBE-D3(BJ)": -50.7, "ωB97M-V in C-PCM": -67.1}, "energy_without_thermal_terms_by_ωB97M-V_kJ_per_mol": -138.1, "centre": "Si2", "centre's_charge": 1.92, "centre's_neighbours": [{"atoms": "Si2–Si5", "group": "SiH(Si)(Si)(Si), which leaves", "length_ang": 4.104, "bond_order": 0, "charge": -0.0}, {"atoms": "Si2–O1", "group": "OH", "length_ang": 1.655, "bond_order": 0.7, "charge": -0.93, "hydrogen_bonds_accepted": 0}, {"atoms": "Si2–O3", "group": "OH", "length_ang": 1.639, "bond_order": 0.74, "charge": -0.95, "hydrogen_bonds_accepted": 0}, {"atoms": "Si2–O4", "group": "O", "length_ang": 1.574, "bond_order": 0.99, "charge": -1.1, "hydrogen_bonds_accepted": 2}, {"atoms": "Si2–F9", "group": "F", "length_ang": 1.639, "bond_order": 0.58, "charge": -0.61, "hydrogen_bonds_accepted": 0}]}], "barrier": {"at_25_C_kJ_per_mol": {"ωB97M-V": 40.8, "PBE0-D3(BJ)": 47.3, "r²SCAN-D4": 38.6, "LC-ωPBE-D3(BJ)": 51.3, "ωB97M-V in C-PCM": 39.4}, "range_over_the_methods_kJ_per_mol": 12.7, "that_range_as_percent_of_ωB97M-V's_barrier": 31, "by_ωB97M-V_it_runs": "from the separate reactants to saddle 1", "its_parts_by_ωB97M-V_kJ_per_mol": {"energy_in_a_vacuum": -133.2, "the_continuum": 90.1, "zero_point_energy": 18.9, "thermal_enthalpy": -6.6, "minus_T_times_entropy": 71.6}, "the_same_rise_by_the_structures'_B3LYP-D4_kJ_per_mol": 55.2}, "rates": [{"celsius": 25, "barrier_by_ωB97M-V_kJ_per_mol": 40.8, "log10_of_the_rate_per_second_with_1_mol_per_L_of_etchant": {"ωB97M-V": 5.6, "PBE0-D3(BJ)": 4.5, "r²SCAN-D4": 6.0, "LC-ωPBE-D3(BJ)": 3.8, "ωB97M-V in C-PCM": 5.9}, "log10_of_the_dilute_rate_constant_from_the_separate_reactants_by_ωB97M-V_L_per_mol_s": 5.6}, {"celsius": 80, "barrier_by_ωB97M-V_kJ_per_mol": 53.2, "log10_of_the_rate_per_second_with_1_mol_per_L_of_etchant": {"ωB97M-V": 5.0, "PBE0-D3(BJ)": 4.0, "r²SCAN-D4": 5.3, "LC-ωPBE-D3(BJ)": 3.4, "ωB97M-V in C-PCM": 5.2}}], "net_reaction": {"about": "That bond's reaction with the neutral reagent, between separate molecules in the continuum with no explicit water, each at 1 mol/L but for water, which is pure. Against eight measured equilibria, ωB97M-V's net reactions are 28 kJ/mol (109%) too favourable for the four in which HF replaces a borate's OH, and 6 (47%) off on average for the rest. Against the NBS tables (Wagman et al., J. Phys. Chem. Ref. Data 11, Suppl. 2, 1982), ωB97M-V in SMD hydrates a lone HF 14 kJ/mol (43%) too weakly, and a water 4 kJ/mol (16%) too strongly, which by itself makes the side with HF too high.", "smiles": "F + O[Si](O)(O)[Si]([SiH3])([SiH3])[SiH3] >> O[Si](O)(O)F + [SiH3][SiH]([SiH3])[SiH3]", "free_energy_at_25_C_kJ_per_mol": {"ωB97M-V": -147.4, "PBE0-D3(BJ)": -126.3, "r²SCAN-D4": -144.4, "LC-ωPBE-D3(BJ)": -130.6, "CCSD(T)": -145.9, "ωB97M-V in C-PCM": -149.0}, "energy_without_thermal_terms_by_ωB97M-V_kJ_per_mol": -132.7}, "starts_in_the_search": 8823, "doubts": ["Some of these results are doubtful; see the notes after them."], "series": ["Si(OH)₃ bound to a larger piece of Si or SiGe, in which what changes is the group that leaves", "Si(OH)₃–Si(SiH₃)₃ with each etchant"], "structures_ang": {"the separate cluster": ["O 1.055 1.815 1.787", "Si 1.538 0.566 0.826", "O 2.734 1.012 -0.218", "O 2.319 -0.607 1.681", "Si -0.396 -0.183 -0.241", "Si -1.214 1.541 -1.603", "Si 0.163 -2.054 -1.537", "Si -1.985 -0.756 1.384", "H 1.712 2.288 2.324", "H 2.545 1.710 -0.863", "H 1.841 -1.051 2.398", "H -2.403 1.085 -2.370", "H -1.605 2.711 -0.773", "H -0.167 1.972 -2.566", "H 0.697 -3.139 -0.672", "H -1.032 -2.569 -2.256", "H 1.200 -1.695 -2.540", "H -2.375 0.446 2.168", "H -1.422 -1.767 2.318", "H -3.204 -1.325 0.751"], "the reactants' complex": ["O -0.391 1.591 -0.359", "Si 0.059 0.055 0.024", "O 1.480 -0.334 -0.709", "O 0.175 -0.132 1.654", "Si -1.591 -1.399 -0.760", "Si -1.298 -3.504 0.224", "Si -3.699 -0.551 -0.196", "Si -1.412 -1.585 -3.088", "F 3.070 2.689 1.458", "O 3.742 0.389 0.524", "O 1.229 1.884 3.064", "O 1.537 3.446 -0.465", "H 0.321 2.289 -0.428", "H 2.333 -0.095 -0.246", "H 0.544 0.623 2.195", "H 0.062 -4.030 -0.067", "H -1.458 -3.416 1.700", "H -2.294 -4.481 -0.292", "H -3.807 -0.358 1.275", "H -3.927 0.762 -0.856", "H -4.783 -1.477 -0.622", "H -0.100 -2.175 -3.464", "H -2.486 -2.453 -3.642", "H -1.523 -0.247 -3.727", "H 3.934 -0.187 1.278", "H 3.520 1.283 0.922", "H 1.948 2.245 2.464", "H 0.593 2.609 3.166", "H 2.046 3.383 -1.287", "H 2.174 3.179 0.263"], "saddle 1": ["O -0.952 -1.014 -1.800", "Si -1.507 0.010 -0.596", "O -2.866 0.921 -0.915", "O -2.309 -1.115 0.365", "Si 0.136 0.906 0.809", "Si -0.383 3.120 1.366", "Si 2.254 0.875 -0.185", "Si 0.340 -0.214 2.862", "F -0.632 1.589 -1.833", "O 0.508 0.420 -3.784", "O 0.733 -3.028 -0.994", "O -0.958 -3.447 1.118", "H -0.440 -0.605 -2.530", "H -2.621 1.683 -1.463", "H -1.809 -1.906 0.662", "H -0.309 4.023 0.187", "H 0.549 3.651 2.400", "H -1.760 3.214 1.924", "H 2.481 -0.417 -0.892", "H 2.434 1.971 -1.173", "H 3.332 1.010 0.836", "H 1.287 0.498 3.767", "H 0.856 -1.602 2.697", "H -0.966 -0.309 3.572", "H 1.462 0.350 -3.631", "H 0.169 1.036 -3.074", "H 1.563 -2.588 -0.755", "H 0.152 -2.301 -1.327", "H -0.256 -3.374 0.426", "H -0.488 -3.357 1.961"], "intermediate 1": ["O 0.352 1.167 -2.592", "Si -0.298 0.042 -1.500", "O -1.725 -0.738 -1.985", "O -1.190 1.295 -0.660", "Si 0.878 -0.519 0.469", "Si -0.150 -2.285 1.617", "Si 3.024 -1.284 -0.075", "Si 1.133 1.230 2.004", "F 0.631 -1.243 -2.309", "O -2.861 0.873 1.427", "O 1.475 3.483 -1.609", "O -3.630 -1.395 -0.053", "H 0.945 0.765 -3.244", "H -1.553 -1.522 -2.527", "H -1.755 1.831 -1.239", "H -1.376 -1.839 2.329", "H 0.765 -2.874 2.634", "H -0.535 -3.375 0.679", "H 3.687 -0.380 -1.055", "H 3.904 -1.350 1.126", "H 2.990 -2.648 -0.670", "H 1.686 2.448 1.346", "H -0.159 1.613 2.636", "H 2.072 0.863 3.101", "H -2.195 1.036 0.707", "H -2.333 0.704 2.222", "H 1.588 3.332 -0.658", "H 1.064 2.650 -1.942", "H -3.458 -0.670 0.586", "H -2.978 -1.211 -0.766"], "saddle 2": ["O 1.446 2.296 -0.218", "Si 0.384 1.216 -0.863", "O 0.933 -0.250 -1.405", "O -1.239 1.400 -0.588", "Si 0.407 -0.100 1.836", "Si -1.061 -1.921 1.994", "Si 2.393 -1.064 2.621", "Si -0.247 1.156 3.702", "F 0.348 1.913 -2.362", "O -0.146 0.983 -4.976", "O -2.855 -0.317 -2.277", "O -0.570 -1.387 -3.539", "H 1.678 2.145 0.710", "H 1.102 -0.913 -0.719", "H -1.541 1.154 0.299", "H -1.098 -2.626 3.312", "H -2.469 -1.508 1.715", "H -0.736 -2.971 0.981", "H 2.927 -2.074 1.658", "H 2.300 -1.769 3.937", "H 3.472 -0.044 2.783", "H -1.608 1.744 3.516", "H 0.669 2.314 3.933", "H -0.299 0.416 5.001", "H 0.670 1.020 -5.497", "H 0.082 1.408 -4.127", "H -2.395 0.316 -1.692", "H -2.118 -0.756 -2.758", "H 0.002 -1.121 -2.790", "H -0.432 -0.660 -4.186"], "intermediate 2": ["O -0.601 1.526 1.195", "Si -2.172 1.337 0.793", "O -2.375 0.331 -0.462", "O -2.859 2.795 0.615", "Si 0.968 -1.312 1.082", "Si -0.546 -2.929 0.297", "Si 2.544 -1.644 -0.625", "Si 1.999 -2.660 2.704", "F -2.977 0.660 2.013", "O -0.473 0.471 -2.340", "O 0.586 2.707 -1.089", "O -1.727 4.206 -1.372", "H -0.048 0.677 1.241", "H 0.151 -0.272 -2.306", "H -2.509 3.365 -0.124", "H -0.036 -4.335 0.186", "H -1.766 -3.038 1.157", "H -1.061 -2.603 -1.069", "H 2.020 -1.181 -1.952", "H 3.005 -3.048 -0.875", "H 3.803 -0.861 -0.419", "H 3.217 -2.017 3.293", "H 1.101 -2.924 3.873", "H 2.458 -4.015 2.259", "H 0.405 2.390 -0.178", "H -0.842 3.772 -1.391", "H 1.499 3.033 -1.087", "H 0.039 1.245 -2.010", "H -1.678 0.321 -1.177", "H -2.125 4.004 -2.233"], "saddle 3": ["O -0.069 -0.756 4.503", "Si 0.393 -0.421 2.963", "O 1.156 1.008 3.093", "O -0.775 -0.516 1.877", "Si 0.001 -1.079 -1.058", "Si -0.372 -3.240 -1.902", "Si -1.048 0.278 -2.663", "Si 2.281 -0.753 -1.518", "F 1.521 -1.533 2.570", "O 1.589 2.433 0.891", "O -2.490 1.449 1.290", "O -0.867 3.260 0.081", "H -0.608 -1.547 4.651", "H 1.328 1.529 2.258", "H -0.448 -0.778 0.652", "H 0.065 -3.428 -3.317", "H 0.346 -4.276 -1.102", "H -1.819 -3.607 -1.861", "H -2.536 0.197 -2.564", "H -0.704 -0.061 -4.076", "H -0.699 1.720 -2.489", "H 2.721 0.630 -1.155", "H 3.146 -1.678 -0.729", "H 2.664 -0.935 -2.949", "H -1.875 0.705 1.539", "H 0.705 2.730 0.549", "H -3.132 1.052 0.683", "H 1.966 1.887 0.183", "H -1.495 2.601 0.477", "H -0.942 3.131 -0.878"], "the products' complex": ["O 2.184 0.584 1.600", "Si 0.880 1.365 2.255", "O 0.333 2.498 1.205", "O -0.164 0.338 2.831", "Si 0.141 -0.599 -1.271", "Si -1.660 -1.072 -2.698", "Si 1.243 1.311 -2.066", "Si 1.615 -2.418 -1.189", "F 1.531 2.283 3.446", "O -2.166 2.222 0.184", "O 0.316 -2.267 2.534", "O -2.614 0.181 1.914", "H 2.772 1.098 1.029", "H -0.557 2.380 0.784", "H -0.406 -0.358 0.084", "H -1.179 -1.309 -4.085", "H -2.400 -2.280 -2.247", "H -2.611 0.073 -2.725", "H 0.335 2.487 -2.085", "H 1.690 1.054 -3.462", "H 2.442 1.641 -1.253", "H 2.733 -2.155 -0.245", "H 0.912 -3.653 -0.751", "H 2.192 -2.665 -2.538", "H 0.167 -1.282 2.637", "H -2.211 1.924 -0.737", "H -2.683 -0.679 1.474", "H -2.432 1.436 0.730", "H 1.266 -2.354 2.370", "H -1.670 0.217 2.273"]}, "notes_on_the_results": {"doubts": ["For saddle 2: the surface is so flat that the vibrations don't confirm it as a saddle."]}, "run_times": ["search by a learned potential (OrbMol-v2) plus a model of solvation (30 atoms): 814 s on 32 vCPUs (AMD EPYC).", "convergence of saddles, with the descents to their ends, by B3LYP-D4 in C-PCM water, in PySCF, 3 runs (30 atoms): 774 to 1,454 s each on 16 vCPUs (AMD EPYC).", "relaxation of the lowest candidates by B3LYP-D4 in C-PCM water, in PySCF, 4 runs (30 atoms): 473 to 893 s each on 16 vCPUs (AMD EPYC, Intel Xeon).", "vibrations by B3LYP-D4 in C-PCM water, in PySCF, 7 runs (30 atoms): 562 to 1,389 s each on 32 vCPUs (AMD EPYC, Intel Xeon).", "search by a learned potential (OrbMol-v2) plus a model of solvation, 3 runs (10 to 20 atoms): 27 to 170 s each on 16 vCPUs (AMD EPYC, Intel Xeon).", "relaxation of the lowest candidates by B3LYP-D4 in C-PCM water, in PySCF (20 atoms): 288 s on 8 vCPUs (AMD EPYC).", "vibrations by B3LYP-D4 in C-PCM water, in PySCF, 2 runs (14 to 20 atoms): 98 to 349 s each on 16 vCPUs (AMD EPYC, Intel Xeon).", "relaxation of the lowest candidates by B3LYP-D4 in C-PCM water, in PySCF, 4 runs (2 to 14 atoms): 12 to 149 s each on 4 vCPUs (AMD EPYC, Intel Xeon).", "vibrations by B3LYP-D4 in C-PCM water, in PySCF, 3 runs (2 to 10 atoms): 7 to 75 s each on 4 vCPUs (AMD EPYC, Intel Xeon).", "search by a learned potential (OrbMol-v2) plus a model of solvation, 2 runs (2 to 8 atoms): 11 to 142 s each on 4 vCPUs (AMD EPYC).", "def2-TZVPD single points in PySCF, in four functionals in SMD water, and in ωB97M-V also in C-PCM and a vacuum, 7 runs (30 atoms): 615 to 1,022 s each on 8 vCPUs (AMD EPYC).", "def2-TZVPD single points in PySCF, in four functionals in SMD water, and in ωB97M-V also in C-PCM and a vacuum, 5 runs (2 to 20 atoms): 11 to 443 s each on 4 vCPUs (AMD EPYC, Intel Xeon)."]}